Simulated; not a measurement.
{"formula": "ScPt2Cu", "space_group": "Pmmm", "property": "electric field gradients and quadrupole couplings", "method": {"name": "r²SCAN", "program": "dft", "known_error": "These runs use's own PAW data, which differ from the ground state's."}, "notes": ["The gradients are for atoms at rest. Vzz is the tensor's principal value of largest size. A coupling is the size of eQVzz/h, for the isotope's tabulated quadrupole moment Q (Stone, IAEA, INDC(NDS)-0833, 2021).", "Spin–orbit coupling is left out, which can move the gradients at and beside Pt. In our tests it moved some heavy elements' by next to nothing, and Bi's in Bi₂Se₃ by over half.", "We haven't compared a gradient at Pt with measurement, so the known error doesn't cover it."], "caution": "Some of these results are doubtful; see the notes after them.", "structure": {"cell": {"a": 2.992, "b": 3.588, "c": 5.696}, "sites": [["Sc", "1a", 0, 0, 0], ["Pt", "2t", 0.5, 0.5, 0.2626], ["Cu", "1c", 0, 0, 0.5]], "relaxed_in": "r²SCAN", "starting_structure": "a calculated one from the Alexandria database"}, "values": {"sites": {"Sc": {"Vzz_1e21_V_per_m2": -2.56, "asymmetry": 0.35, "isotope": "45Sc", "quadrupole_coupling_size_MHz": 13.6, "highest_NQR_line_MHz": 2.88}, "Pt": {"Vzz_1e21_V_per_m2": -14.0, "asymmetry": 0.97}, "Cu": {"Vzz_1e21_V_per_m2": 3.41, "asymmetry": 0.21, "isotope": "63Cu", "quadrupole_coupling_size_MHz": 18.1, "highest_NQR_line_MHz": 9.12}}}, "ground_state": {"method": "r²SCAN", "program": "dft", "energy_above_hull_meV_per_atom": 81, "magnetic_order": "none"}, "notes_on_the_results": {"notes": ["By Löwdin's projections in the DFT code, Pt's d orbitals hold 9.07 electrons, and dxy + dx²−y² − (dxz + dyz)/2 − dz² is +0.04, with z along the axis of Vzz. These counts move charge from anions to cations, so they compare only between sites with like neighbours, and to about 0.03 electron. A positive imbalance makes Vzz more positive, but uneven p orbitals, which aren't counted, often outweigh it.", "The gradient at Pt is what is left of large parts that cancel.", "At Sc and Cu, a coarser mesh of k-points may change the gradient by up to a quarter, or by 0.04 × 10²¹ V/m² where it is small.", "Where the asymmetry is near 1, Vzz's sign and axis say little.", "The remaining notes are on the crystal's structure and ground state.", "The crystal lies 81 meV per atom above another structure of this formula, one from OQMD in space group P4/mmm."]}, "run_times": {"this_property": ["r²SCAN single point with electric field gradients (4 atoms, 16,016 k-points): 3.2 min on 4 vCPUs (Intel Xeon).", "r²SCAN single point with electric field gradients on a coarser k-mesh as a check (4 atoms, 6,080 k-points): 76 s on 4 vCPUs (Intel Xeon).", "r²SCAN single point (4 atoms, 3,328 k-points): 19 s on 4 vCPUs (AMD EPYC).", "Together these used 19 vCPU-minutes."]}}